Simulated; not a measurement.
{"formula": "RbAg2PSe3S", "space_group": "Cm", "property": "effective masses", "method": {"name": "r²SCAN+rVV10 without spin–orbit coupling or phonons, as the bare bands' conductivity masses, averaged over each edge's carriers at 300 K", "program": "The DFT code and BoltzTraP2 26.3.1", "known_error": "In our tests against HSE06 with spin–orbit coupling, r²SCAN's mean masses were 8% off for the electrons of 12 semiconductors and 13% off for the holes of nine, which were mostly too light."}, "notes": ["A carrier's mass is the harmonic mean over directions.", "The distance to the next band is the least at one k-point, among the states within 0.1 eV of the edge.", "Coordinates of k are in the reciprocal axes of the conventional cell.", "The remaining notes are on the crystal's structure and ground state.", "r²SCAN+rVV10 puts Cu's and Ag's filled d levels too high, so such a compound's gap is typically 0.6 to 1.1 eV too narrow, and can close."], "caution": "The crystal's structure or ground state is in some doubt; see the notes after the results.", "structure": {"cell": {"a": 8.505, "b": 9.726, "c": 6.237, "beta": 129.24}, "sites": [["Rb", "2a", 0, 0, 0], ["Ag", "4b", 0.0597, 0.2513, 0.5911], ["P", "2a", 0.5379, 0, 0.0799], ["Se", "2a", 0.2264, 0, 0.6756], ["Se", "4b", 0.1946, 0.3118, 0.1011], ["S", "2a", 0.5324, 0, 0.4035]], "relaxed_in": "r²SCAN+rVV10", "starting_structure": "a calculated one from the Open Quantum Materials Database"}, "values": {"electron_mass_mₑ": 0.21, "electron_masses_by_direction_mₑ": {"at 16° from [101]": 0.18, "along b": 0.19, "at 6° from [10−1]": 0.28}, "electron_density_of_states_mass_mₑ": 0.2, "effective_density_of_conduction_states_at_300_K_per_cm3": 2.3e+18, "conduction_bottom_at": "Γ", "distance_to_the_next_conduction_band_eV": 1.95, "hole_mass_mₑ": 0.53, "hole_masses_by_direction_mₑ": {"along b": 0.45, "at 21° from the normal to the ab plane": 0.52, "along [10−1]": 0.65}, "hole_density_of_states_mass_mₑ": 0.52, "effective_density_of_valence_states_at_300_K_per_cm3": 9.3e+18, "valence_top_at": "zone-boundary point k = (1, 0, −0.5)", "distance_to_the_next_valence_band_eV": 0.76}, "ground_state": {"method": "r²SCAN+rVV10", "program": "dft", "energy_above_hull_meV_per_atom": 13, "magnetic_order": "none"}, "notes_on_the_results": {"notes": ["The remaining notes are on the crystal's structure and ground state.", "The crystal's relaxation moved far from the starting structure."]}, "run_times": {"this_property": ["r²SCAN+rVV10 single point with band energies, 5 runs (8 atoms, 48 k-points): from 9 s (bands at 89 k-points) to 22 s (bands at 263 k-points) on 16 vCPUs (Intel Xeon), summing to 86 s.", "BoltzTraP2, band interpolation and Boltzmann transport (8 atoms, 2 bands, 597 irreducible k-points): 6 s on 4 vCPUs (Intel Xeon).", "Together these used 23 vCPU-minutes."]}}